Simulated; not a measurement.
{"formula": "SrTaO2N", "space_group": "Ama2", "property": "spin–orbit splittings at the band edges", "method": {"name": "r²SCAN with spin–orbit coupling", "program": "dft", "known_error": "In our tests on 11 semiconductors with no atom heavier than tellurium, r²SCAN's split-off energies were typically 5% under the measured ones (in Carrier and Wei, arXiv:cond-mat/0403409), while its gaps are usually too narrow, and its spin splittings have had only one test against measurement (Sakano et al., arXiv:1205.3005)."}, "notes": ["The bands, and so the gap, were made self-consistent with spin–orbit coupling, with no atom moved.", "Coordinates of k are in the reciprocal axes of the conventional cell.", "The remaining notes are on the crystal's structure and ground state.", "The gap in r²SCAN is typically 20 to 30% too narrow, by our tests.", "With spin–orbit coupling a gap in r²SCAN is usually too narrow, so it needn't be nearer the real one than the gap without."], "structure": {"cell": {"a": 8.034, "b": 8.161, "c": 7.971}, "sites": [["Sr", "4b", 0.25, 0.003, 0], ["Sr", "4b", 0.25, 0.0018, 0.4897], ["Ta", "8c", 0.008, 0.2586, 0.2425], ["O", "4a", 0, 0, 0.2274], ["O", "4b", 0.25, 0.2583, 0.6982], ["O", "8c", 0.0374, 0.2577, 0.9869], ["N", "4a", 0, 0, 0.7431], ["N", "4b", 0.25, 0.2444, 0.2718]], "relaxed_in": "r²SCAN", "starting_structure": "a calculated one from the Alexandria database"}, "values": {"r²SCAN_gap_without_the_coupling_eV": 1.47, "r²SCAN_gap_with_the_coupling_eV": 1.37, "valence_top_at": "zone-boundary point k = (0, 1, 0)", "conduction_bottom_at": "Γ", "valence_spin_splitting_meV": 0, "valence_spin_splitting_coefficient_α_eV_Å": "under 0.05", "conduction_spin_splitting_meV": 0, "conduction_spin_splitting_coefficient_α_eV_Å": 0.11}, "measured": ["Measured on SrTaO2N (tetragonal perovskite, I4/mcm): band gap 2.1 eV (powder, diffuse reflectance).", "Measured on SrTaO2N (I4/mcm): band gap 2.1 eV.", "Measured on SrTaO2N (I4/mcm): optical gap 2.1 eV (powder, diffuse reflectance onset)."], "ground_state": {"method": "r²SCAN", "program": "dft", "energy_above_hull_meV_per_atom": 0, "magnetic_order": "none"}, "notes_on_the_results": {"notes": ["Without the coupling, neither edge is a threefold level that lies clear of the other bands, so no split-off energy is given.", "Spins at the valence edge: the band's two branches lie within 1 meV of each other. Near the zone-boundary point k = (0, 1, 0) they have no splitting that is linear in k, or one with a coefficient under 0.05 eV Å. The fit gives about 0.025, which is too small to be resolved here.", "Spins at the conduction edge: the band's two branches lie within 1 meV of each other. Near Γ they part by 2αk, with a linear coefficient α of 0.11 eV Å along [1 0 0], 0.06 along [0 1 0], and next to nothing at right angles to both. The two branches carry next to no spin. What they have is about 6% of a full spin, and its share on one axis, 82%, doesn't count."]}, "run_times": {"this_property": ["r²SCAN+SOC single point with band energies (20 atoms, 32 k-points, with a search for the band edges over many further k-points): 62 s on 16 vCPUs (Intel Xeon)."]}}